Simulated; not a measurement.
{"formula": "Ba3MnN3", "space_group": "P6_3/m", "property": "phonon-limited electrical resistivity", "method": {"name": "Harmonic phonons and their coupling to each spin's electrons by linear response in PBEsol, without spin–orbit coupling, and then the Boltzmann equation with the spins held in the ground state's order, whose result our own script scales to the converged plasma energies", "program": "dft", "known_error": "It leaves out magnons and disorder of the spins, and in our tests it gave 0.24 to 0.79 times the measured resistivities of seven magnets that are ordered at 300 K, and Fe's current a polarisation of 21%, against 77% measured in a film (arXiv:2412.20531)."}, "notes": ["The mesh of phonons stands for a supercell 16 Å wide.", "The resistivity that is given without an axis is the inverse of the conductivity's mean over directions, any mean free path is a mean too, and each plasma energy a root mean square.", "Magnons and disorder of the spins are left out. They add to the resistivity and mix the two spins' currents, the more so the nearer the ordering temperature is, which isn't calculated here.", "A magnet's phonons are interpolated plainly, with no correction from the mesh for the Fermi surface, which can put λ a fifth or more off.", "These numbers are for spins that are held in order, which can itself make directions differ. If the real crystal orders only below 300 K, or not at all, then at 300 K its current isn't polarised, and any disordered moments may scatter more than the phonons do.", "It's in PBEsol since the DFT code's linear response in r²SCAN doesn't take magnets.", "The remaining notes are on the crystal's structure and ground state.", "r²SCAN can give a metal moments that are too large, or that the real one lacks, and can choose the wrong order."], "caution": "Some of these results are doubtful; see the notes after them.", "values": {"resistivity_300K_microohm_cm": 220, "resistivity_by_axis_300K_microohm_cm": {"a": 2300, "c": 78}, "current_weighted_mean_free_path_300K_nm": 3.8, "size_of_the_currents_spin_polarisation_percent": 0, "carriers_by_spin": {"each": {"plasma_energy_eV": 1.1, "states_at_fermi_level_per_eV_per_atom": 0.16, "electron_phonon_coupling_lambda": 0.49, "transport_electron_phonon_coupling": 0.57}}}, "structure": {"cell": {"a": 8.192, "c": 5.48}, "sites": [["Ba", "6h", 0.3626, 0.0834, 0.25], ["Mn", "2c", "1/3", "2/3", 0.25], ["N", "6h", 0.1331, 0.6829, 0.25]], "relaxed_in": "r²SCAN", "starting_structure": "a calculated one from the Materials Project"}, "ground_state": {"method": "r²SCAN", "program": "dft", "energy_above_hull_meV_per_atom": 0, "magnetic_order": "antiferromagnetic"}, "notes_on_the_results": {"notes": ["The values aren't for the structure given, but for the one to which it relaxes again in PBEsol, where its volume is 4.4% smaller. The moments within its atoms' spheres are 36% below the ground state's.", "The two spins conduct alike along every direction, so the current isn't polarised.", "Any mean free path isn't scaled to the converged plasma energies, and its convergence wasn't checked. With an eighth of the points on the mesh for the Fermi surface, the resistivity differs by up to 20%. For a spin that carries much of the current, the density of states on the mesh for the Fermi surface is 4% below the converged one, so λ is probably about as much too low. The phonons' own mesh wasn't refined. At q = (0, 0, 0.5) and q = (0.5, 0, 0.5) in the reciprocal axes of the cell that is given, where a distortion would double the primitive cell, the phonons are merely interpolated, so an instability there could be missed.", "The remaining notes are on the crystal's structure and ground state.", "Without a U, r²SCAN may turn an insulating nitride with moments into a metal: in our tests HSE06 opened a gap of over 0.3 eV in 12 of 40 such metals."]}, "run_times": {"this_property": ["PBEsol single point (14 atoms, 45 k-points, spin-polarised): 16 s on 4 vCPUs (AMD EPYC).", "PBEsol single point (14 atoms, 324 k-points, spin-polarised): 18 s on 16 vCPUs (AMD EPYC).", "PBEsol relaxation (14 atoms, 175 k-points, spin-polarised, 6 steps): 17 s on 16 vCPUs (AMD EPYC).", "PBEsol DFPT electron–phonon coupling with its ground state and Boltzmann resistivity (14 atoms, 96 k-points, 12-point q-mesh, 2,592-point fine k- and q-mesh, spin-polarised): 59 min on 60 vCPUs (AMD EPYC).", "Together these used 59 vCPU-hours."]}}